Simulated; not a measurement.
{"formula": "Nb4Rh5Bi5", "space_group": "I-4", "property": "refractive index and optical absorption", "method": {"name": "r²SCAN by independent particles, moved to HSE06's gap, without excitons, local fields, phonons or spin–orbit coupling", "program": "dft", "known_error": "In our tests on 54 crystals with direct gaps over 1.2 eV, it missed the refractive index measured below the gap by 3% on average, while Abbe numbers were about a quarter too high, and absorption near the edge was often only half the measured."}, "notes": ["If p, d or f levels of Bi form a band edge, spin–orbit coupling mixes them, which can brighten a weak or forbidden transition, though not one that parity forbids.", "The onsets share the error of HSE06's gap. In our tests on 13 compounds of Ru, Rh or Os without moments, to which it gave under 2.3 eV, HSE06's gap was always wider than the measured one, by 0.35 eV on average.", "Coordinates of k are in the reciprocal axes of the conventional cell."], "caution": "Some of these results are doubtful; see the notes after them.", "structure": {"cell": {"a": 9.862, "c": 6.3}, "sites": [["Nb", "8g", 0.0968, 0.1988, 0.2568], ["Rh", "2a", 0, 0, 0], ["Rh", "8g", 0.1084, 0.7168, 0.4708], ["Bi", "2c", 0, 0.5, 0.25], ["Bi", "8g", 0.0861, 0.2207, 0.762]], "relaxed_in": "r²SCAN", "starting_structure": "a calculated one from the Open Quantum Materials Database"}, "values": {"refractive_index_at_long_wavelengths": 4.44, "electronic_permittivity": 19.7, "refractive_index_at_589_nm": 6.2, "refractive_index_at_589_nm_by_polarisation": {"across c": 6.12, "along c": 6.4}, "birefringence_at_long_wavelengths": 0.021, "birefringence_at_589_nm": 0.281, "abbe_number": null, "onset_of_direct_absorption_at_1_per_μm_eV": 1.67, "onset_above_band_gap_eV": 0.45, "onset_of_direct_absorption_at_10_per_μm_eV": 1.81, "direct_absorption_at_589_nm_per_μm": 40, "efficiency_of_an_ideal_solar_cell_0.5_μm_thick_by_direct_absorption_percent": 19.8}, "ground_state": {"method": "r²SCAN", "program": "dft", "energy_above_hull_meV_per_atom": 0, "magnetic_order": "none"}, "notes_on_the_results": {"notes": ["Every transition is moved up by 0.37 eV, which makes the least direct gap 1.62 eV, as in HSE06. The band gap in HSE06 is 1.22 eV, and without phonons nothing is absorbed between the two.", "The transition across r²SCAN's least direct gap, at the zone-boundary point k = (0.5, 0, 0.5), is weak: its Kane energy 2|p|²/m is 0.01 eV, as a mean over polarisations (0.00 across c and 0.04 along c). The first transition at that point whose mean Kane energy is 1 eV or more lies 0.70 eV higher.", "The polarisations' onsets lie close together: their spread, from where one reaches 1 per μm to where all do, is 0.01 eV.", "Up to 9 eV, the mean ε₂, smoothed by 0.1 eV, has a peak of 35 at 2.7 eV.", "Light of 589 nm lies above the direct gap, so the index there is the real part of a complex one, which we haven't tested and which can change fast with the wavelength. The mean index doesn't rise from 656 nm to 486, where it is 6.21 and 5.48, so it has no Abbe number.", "Sunlight (AM1.5G) offers 39.1 mA/cm² above the band gap of 1.22 eV, of which a film 500 nm thick on a mirror, with no reflection at its front, absorbs 23.7 by direct transitions. With only the radiative loss of a perfect absorber with that gap, a film's efficiency would be 19.8%. With so indirect a gap a real film also absorbs with a phonon's help, as silicon does, and could be far more efficient.", "Spin–orbit coupling, which is left out, narrows the least direct gap by 0.06 eV, and may move the onsets by as much.", "The remaining notes are on the crystal's structure and ground state.", "Spin–orbit coupling narrows the gap in r²SCAN little, if at all. In our tests on such compounds of Pb, Bi or Po, that gap was typically 20 to 30% narrower than HSE06's, which may itself be too wide."]}, "run_times": {"this_property": ["HSE06 single point with band energies (14 atoms, 45 k-points, bands at 4 k-points): 1.7 min on 16 vCPUs (Intel Xeon).", "r²SCAN single point with independent-particle optics (14 atoms, 108 k-points, 54-point k-mesh for the optics, 209 bands, k·p interpolation between the k-points): 3.3 min on 4 vCPUs (Intel Xeon).", "r²SCAN single point with independent-particle optics (14 atoms, 108 k-points, 1 k-point for the optics, 66 empty bands): 2.0 min on 4 vCPUs (Intel Xeon).", "Together these used 49 vCPU-minutes."]}}